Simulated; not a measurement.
{"formula": "Mg2RuB6", "space_group": "Pbam", "property": "relaxed structure and formation energy", "method": {"name": "r²SCAN", "program": "dft", "known_error": "On alloys and other crystals with few anions or none in our tests, it missed measured formation enthalpies by 0.05 eV per atom and volumes by 1.5% on average. Its competing phases and elements may have used any of our builds. Put on one zero, their energies agreed within 0.13 meV per atom in nine of ten, but about one magnetic run in fifty ended in another state."}, "notes": ["A learned potential took the relaxation's first steps, and DFT finished it. No distortion of lower symmetry was looked for, except any that an order of spins or orbitals brings, so the crystal may be unstable against one.", "The hull is built from a list of measured and predicted phases of these elements, in the same method. Most of those were relaxed by a learned potential and then loosely by DFT, which in a few left the potential's cell as it was.", "In our tests the cohesive energies of 22 transition metals missed by 0.4 eV per atom on average, and a compound carries its elements' errors in proportion.", "The states at the Fermi level are averaged over about 0.1 eV.", "A label such as Mg1 counts that element's sites, in the structure's order.", "The formation energy is relative to hcp Mg, hcp Ru and α-rhombohedral B.", "Our list of phases has no other structure of this formula, so none was compared."], "structure": {"cell": {"a": 8.861, "b": 11, "c": 3.447}, "sites": [["Mg", "4g", 0.055, 0.1301, 0], ["Mg", "4g", 0.1698, 0.4135, 0], ["Ru", "4g", 0.1436, 0.68, 0], ["B", "4h", 0.019, 0.2886, 0.5], ["B", "4h", 0.0555, 0.564, 0.5], ["B", "4h", 0.0928, 0.9747, 0.5], ["B", "4h", 0.1329, 0.8196, 0.5], ["B", "4h", 0.2017, 0.2395, 0.5], ["B", "4h", 0.2435, 0.0792, 0.5]], "relaxed_in": "r²SCAN", "before_relaxation": {"source": "a calculated one from the Open Quantum Materials Database", "space_group": "Pbam", "cell": {"a": 8.869, "b": 10.99, "c": 3.464}, "sites": [["Mg", "4g", 0.0547, 0.1295, 0], ["Mg", "4g", 0.1697, 0.4133, 0], ["Ru", "4g", 0.1438, 0.6799, 0], ["B", "4h", 0.0189, 0.2885, 0.5], ["B", "4h", 0.0557, 0.5638, 0.5], ["B", "4h", 0.0926, 0.9748, 0.5], ["B", "4h", 0.1332, 0.8199, 0.5], ["B", "4h", 0.2013, 0.2394, 0.5], ["B", "4h", 0.2433, 0.0787, 0.5]]}}, "values": {"formation_energy_eV_per_atom": -0.272, "energy_above_hull_meV_per_atom": 0, "cohesive_energy_eV_per_atom": 5.48, "band_gap_eV": 0.0, "states_at_fermi_level_per_eV_per_atom": 0.24, "unenhanced_sommerfeld_coefficient_mJ_per_K2_per_mol_of_atoms": 0.56, "density_g_per_cm3": 4.24, "volume_Å3_per_atom": 9.33, "magnetic_order": "none", "dimensions_of_bonding": 3, "is_polar": false, "nearest_neighbours_Å": {"B–B": 1.71, "Ru–B": 2.27, "Mg–B": 2.45}, "neighbours": {"Mg1": "12 B (4 at 2.45, 4 at 2.46 and 4 at 2.47 Å) and 2 Ru at 2.73 Å", "Mg2": "14 B at 2.58 to 2.80 Å and 3 Ru (1 at 2.94, 1 at 2.96 and 1 at 3.05 Å)", "Ru": "10 B at 2.27 to 2.31 Å and 5 Mg at 2.73 to 3.05 Å", "B1, B2, B4 and B5": "3 B at 1.71 to 1.80 Å, 2 Ru at 2.27 to 2.31 Å and 4 Mg at 2.46 to 2.66 Å", "B3": "3 B (2 at 1.74 and 1 at 1.76 Å) and 6 Mg (4 at 2.45 and 2 at 2.80 Å)", "B6": "3 B (1 at 1.76, 1 at 1.79 and 1 at 1.80 Å), 2 Ru at 2.28 Å and 4 Mg (2 at 2.46 and 2 at 2.62 Å)"}, "shortest_distances_of_other_pairs_Å": {"Mg–Mg": 3.02, "Ru–Ru": 3.45}, "lowest_mixture_of_other_formulas": [{"formula": "MgB2", "space_group": "P6/mmm", "share_of_atoms": 0.583, "formation_energy_eV_per_atom": -0.182, "structure_is_from": "the Materials Project"}, {"formula": "Ru2B3", "space_group": "P6_3/mmc", "share_of_atoms": 0.278, "formation_energy_eV_per_atom": -0.357, "structure_is_from": "the Materials Project"}, {"formula": "MgB4", "space_group": "Pnma", "share_of_atoms": 0.139, "formation_energy_eV_per_atom": -0.174, "structure_is_from": "the Materials Project"}], "energy_above_that_mixture_meV_per_atom": -42}, "notes_on_the_results": {"notes": ["The relaxed crystal is itself among the listed phases, one from OQMD.", "No lower state came from starting with parallel or opposed spins."]}, "run_times": {"relaxation_and_ground_state": ["The learned potential PET-MAD, first guess at the structure, which DFT may not use (36 atoms): 14 s on 4 vCPUs (Intel Xeon).", "r²SCAN single point (36 atoms, 32 k-points, spin-polarised): 16 s on 4 vCPUs (AMD EPYC).", "r²SCAN single point, 9 runs: from 6 s (36 atoms, 96 k-points, light settings) to 25 s (72 atoms, 48 k-points, spin-polarised, light settings) on 16 vCPUs, summing to 2.6 min.", "r²SCAN relaxation (36 atoms, 144 k-points, 6 steps): 23 s on 16 vCPUs (Intel Xeon).", "r²SCAN single point with band energies (36 atoms, 144 k-points, bands at 156 k-points): 55 s on 16 vCPUs (Intel Xeon).", "Together these used 65 vCPU-minutes."]}}